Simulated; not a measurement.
{"formula": "RhGe2", "space_group": "C2/m", "property": "Bader charges", "method": {"name": "r²SCAN, with Bader's analysis of the density", "program": "our DFT code", "known_error": "In our tests on over 100 crystals, our DFT code's and VASP's mean charges of an element differed by 0.01 e in the median, and by about 0.3 e at most, in perchlorates, where our DFT code's match a calculation with all the electrons."}, "notes": ["A Bader charge is not an oxidation state: in a salt it's usually smaller, and in an alloy it also counts how the atoms share the space.", "Our own script averages the atoms' charges, and gives any maximum of the density on a bond between two like atoms of a non-metal or metalloid to those atoms.", "Electrons between the atoms, as in an electride, count as an atom's unless the density has a maximum there."], "structure": {"cell": {"a": 8.638, "b": 3.463, "c": 7.51, "beta": 120.05}, "sites": [["Rh", "4i", 0.1547, 0, 0.2001], ["Ge", "4i", 0.1567, 0, 0.5462], ["Ge", "4i", 0.4042, 0, 0.1071]], "relaxed_in": "r²SCAN", "starting_structure": "a calculated one from the Alexandria database"}, "values": {"mean_charges_e": {"Rh": -0.6, "Ge": 0.3}, "mean_basin_volumes_Å3": {"Rh": 17.0, "Ge": 15.8}}, "ground_state": {"method": "r²SCAN", "program": "our DFT code", "energy_above_hull_meV_per_atom": 67, "magnetic_order": "none"}, "run_times": {"this_property": ["Our DFT code, r²SCAN single point with Bader charges (6 atoms, 960 k-points): 31 s on 4 vCPUs (AMD EPYC)."]}}